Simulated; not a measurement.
{"formula": "Nb2Co2In", "space_group": "P4/mbm", "property": "magnetic ground state among collinear orders", "method": {"name": "r²SCAN", "program": "dft", "known_error": "On metals of V to Ni other than oxides and halides in our tests, it told rightly whether a magnet has a net moment or is an antiferromagnet in 82 of 96, made strong magnets' net moments 14% too large on average, and gave moments to 13 of 22 that have no magnetic order. Its competing phases and elements may have used any of our builds. Put on one zero, their energies agreed within 0.13 meV per atom in nine of ten, but about one magnetic run in fifty ended in another state."}, "notes": ["The moments are spins alone, and a site's is that within a sphere whose radius is about 0.4 of its atom's shortest bond.", "r²SCAN puts the magnetic metals Cr, Fe and Co too low in energy beside many of their compounds, so one that has been made can seem unstable, most of all where that element is among its competing phases.", "Plain r²SCAN's moments in the antiferromagnetic metals that we tested were about right where the measured ones are large, but 1 to 2 μB too high where those are about 2 μB or less. Plain r²SCAN also gives moments, small or large, to many metals that have no magnetic order."], "caution": "Some of these results are doubtful; see the notes after them.", "structure": {"cell": {"a": 7.052, "c": 3.108}, "sites": [["Nb", "4g", 0.1661, 0.6661, 0], ["Co", "4h", 0.3716, 0.8716, 0.5], ["In", "2b", 0, 0, 0.5]], "relaxed_in": "r²SCAN", "starting_structure": "a calculated one from the Alexandria database"}, "values": {"magnetic_order": "antiferromagnetic", "kind_of_order_is_decided_in_this_method": true, "net_moment_μB_per_formula_unit": 0.0, "site_moments_μB": {"Co": [1.14, -1.14]}, "list_of_orders": [{"order": "the ground state's order (spins opposed in none of the Co–Co pairs at 2.53 Å, all at 3.94 Å, none at 3.97 Å and none at 5.58 Å)", "energy_meV_per_magnetic_atom": -56}, {"order": "spins opposed in all of the Co–Co pairs at 2.53 Å, half at 3.94 Å, all at 3.97 Å and all at 5.58 Å", "energy_meV_per_magnetic_atom": -49}, {"order": "spins opposed in all of the Co–Co pairs at 2.53 Å, half at 3.94 Å, all at 3.97 Å and none at 5.58 Å", "energy_meV_per_magnetic_atom": -49}, {"order": "spins opposed in half of the Co–Co pairs at 2.53 Å, half at 3.94 Å, half at 3.97 Å and half at 5.58 Å", "energy_meV_per_magnetic_atom": -36}, {"order": "parallel spins (0.7 μB on Co)", "energy_meV_per_magnetic_atom": 0}]}, "ground_state": {"method": "r²SCAN", "program": "dft", "energy_above_hull_meV_per_atom": 29}, "notes_on_the_results": {"notes": ["By their coarse meshes of k-points, the list's energies can be several meV off.", "Spins are parallel out to 3.11 Å, and opposed in all of the Co–Co pairs at 3.92 Å and in none at 4.03 Å. The spins form (100) layers 1.8 Å apart, two up and two down.", "This is the lowest state found from 12 collinear starts. The list's distances and energies, per Co, are from rougher runs with fewer k-points, on the structure relaxed from parallel spins. With the two compared states relaxed and with the full k-points, this state lies 65 meV per Co below parallel spins. The list leaves out further states, from −22 up."]}}